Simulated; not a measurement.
{"formula": "La2Zr2O5Se2", "space_group": "I4/mmm", "property": "electric field gradients and quadrupole couplings", "method": {"name": "r²SCAN", "program": "dft", "known_error": "In our tests on 74 crystals, 83 quadrupole couplings of various elements lay typically 10% from the measured ones, and within 25% four times in five, though small ones can be far off."}, "notes": ["The gradients are for atoms at rest. Vzz is the tensor's principal value of largest size. A coupling is the size of eQVzz/h, for the isotope's tabulated quadrupole moment Q (Stone, IAEA, INDC(NDS)-0833, 2021). A site's number counts its element's sites in the structure's order.", "The remaining notes are on the crystal's structure and ground state.", "The gap in r²SCAN is typically 20 to 30% too narrow, by our tests."], "structure": {"cell": {"a": 4.078, "c": 24.887}, "sites": [["La", "4e", 0, 0, 0.3352], ["Zr", "4e", 0, 0, 0.0783], ["O", "2a", 0, 0, 0], ["O", "8g", 0, 0.5, 0.0995], ["Se", "4e", 0, 0, 0.2041]], "relaxed_in": "r²SCAN", "starting_structure": "a calculated one from the Alexandria database"}, "values": {"sites": {"La": {"Vzz_1e21_V_per_m2": 5.85, "asymmetry": 0.0, "Vzz_axis": "along c", "isotope": "139La", "quadrupole_coupling_size_MHz": 29.1, "highest_NQR_line_MHz": 6.24}, "Zr": {"Vzz_1e21_V_per_m2": 4.63, "asymmetry": 0.0, "isotope": "91Zr", "quadrupole_coupling_size_MHz": 19.7, "highest_NQR_line_MHz": 5.91}, "O1": {"Vzz_1e21_V_per_m2": 0.2, "asymmetry": 0.0, "isotope": "17O", "quadrupole_coupling_size_MHz": 0.127, "highest_NQR_line_MHz": 0.038}, "O2": {"Vzz_1e21_V_per_m2": 1.13, "asymmetry": 0.23, "isotope": "17O", "quadrupole_coupling_size_MHz": 0.699, "highest_NQR_line_MHz": 0.208}, "Se": {"Vzz_1e21_V_per_m2": 2.81, "asymmetry": 0.0}}}, "ground_state": {"method": "r²SCAN", "program": "dft", "energy_above_hull_meV_per_atom": 15, "magnetic_order": "none"}, "run_times": {"this_property": ["r²SCAN single point with electric field gradients (11 atoms, 243 k-points): 12 s on 4 vCPUs (AMD EPYC)."]}}